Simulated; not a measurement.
{"film": "amorphous In–Ga–Zn oxide (In:Ga:Zn = 3:2:1)", "defect": "one added H", "method": "Plane-wave PAW DFT in VASP 6.6.1, with the potentials In_d, Ga_d_GW, Zn, O and H, at 450 eV, in a periodic amorphous cell of about 72 metal atoms, made self-consistent at the one k-point (¼, ¼, ¼). Each run begins with a rough one in PBEsol, which in a charged cell gives a BRMIX warning, as it starts from neutral atoms. Every run is a single point at a structure that r²SCAN relaxed in our DFT code, in a cell that a learned potential had quenched. A defect's structure is a minimum from a search about one site. It needn't be the lowest there, nor its charge the stable one. The cell has one defect for about 100 O, and a uniform background cancels any charge. Its O are matched to the perfect film's by the least movement, which also names any vacant site, and a distance from the defect is from the nearest of that site and its H. r²SCAN and LAK are meta-GGAs, and HSE06 is a screened hybrid. A quadrupole coupling, as NMR sees it, is C_Q = eQV_zz/h, where V_zz is the largest principal value in size of the electric field gradient at the nucleus, with the atoms at rest and no spin. η is that tensor's asymmetry, from 0 to 1, and near 1 the sign of C_Q means little. Q is 2.85783 for ²H, −25.58 for ¹⁷O, 772 for ¹¹⁵In, 107 for ⁷¹Ga and 122 for ⁶⁷Zn, in mb (Pyykkö, Mol. Phys. 116, 1328, 2018), the last good to 8%. The cores are frozen, so their polarisation is left out. The atoms described are any H, any hydroxyl's O, the nearest metal to any H on metal and, where electrons are trapped, the nearby metal or pair of metals whose spheres gain most s electrons in r²SCAN. Beside an H, those must also match the metals that hold the electrons in our DFT code. If that leaves no O or no metal, the most changed one is added, which is that within 4 Å whose 1s level the defect moves most, up or down. In, Ga and Zn count as bonded to O within 2.65, 2.35 and 2.5 Å, and to H within 2.45, 2.2 and 2.25, and H to O within 1.3.", "film's_making": "The film is modelled by 8 cubic, periodic and stoichiometric cells of 174 atoms, with no surface and no hydrogen of their own. A learned potential cooled each from a melt, at 10 K/ps from 1,900 to 700 K, at no pressure. r²SCAN relaxed the cells to zero pressure, though a cube keeps a shear stress of about 1 GPa, and aged them: it put a vacancy (neutral, and +2) or a proton at each O, or a hydride beside each metal atom, relaxed, undid that and relaxed again, and kept any form that was over 0.04 eV lower with no O–O or metal–metal bond. A wider search can still find lower ones. A sputtered or ALD film isn't made so, and its structure may differ.", "known_errors": "Against PySCF's r²SCAN with all electrons in 11 small molecules, the gradients at In, Ga and Zn were on average 10 to 12% too small with the usual potentials, and 2 to 4% with semicore ones, which free the next s and p shells. With either they were about 4% too small at O, and 3% too large at H. In four cells of amorphous InGaZnO₄, semicore potentials raised In's by 10%, Ga's by 9% and Zn's by 4%. No value here is corrected for that. In five defects' cells with the usual potentials, a cutoff of 600 eV or four k-points moved an element's in r²SCAN by under 1% on average. No larger cell was tried, and no second code has repeated a film.", "lab_check": "Against seven measured couplings of Zn, Ga and O in crystalline oxides and hydroxides, r²SCAN's median miss was 20%, which misses our bar of 15%, LAK's 20% and HSE06's 18%. r²SCAN's were 20 to 26% too small at three Ga, 43% at the one Zn, and up to 17% too large at three O. With semicore potentials, which we tried afterwards, its median miss was 18%. We found none at In or H, or in a film.", "series": "Quadrupole couplings: added H atoms in amorphous In–Ga–Zn oxide (In:Ga:Zn = 3:2:1)", "cell": {"name": "cell 4, site 122", "atoms_with_no_defect": "In36 Ga24 Zn12 O102", "side_Å": 13.03, "film's_density_g/cm³": 6.15}, "charge": "−1", "hydrogen_is": "a hydroxyl", "atoms_within_4_Å_of_the_defect_or_described_below,_by_their_numbers_in_this_cell,_xyz_in_Å": "H 174: 0.00 0.00 0.00; O 136: -0.01 0.73 -0.69; O 140: -0.07 -1.17 0.99; Ga 46: 0.79 0.02 2.14; In 0: 0.24 -0.84 -2.12; O 122: -0.90 0.99 2.13; In 35: -1.22 2.21 0.41; O 132: 2.01 1.26 1.53; O 168: 2.13 -1.33 -1.32; In 12: -2.28 -0.63 1.60; Ga 41: -0.04 -2.86 0.33; O 172: -2.93 0.92 0.06; In 14: 1.85 2.56 -0.11; O 106: -0.44 -2.76 -1.46; O 157: -2.94 -1.83 -0.01; O 169: -1.59 -0.49 -3.05; In 29: -3.18 -0.34 -1.63; O 89: 2.80 -1.18 1.97; O 148: 0.26 3.71 0.93; O 144: -1.36 3.36 -1.29; In 33: 3.28 -2.22 0.17; Ga 45: 0.89 2.93 -2.61", "about_this_form": ["A wider search in r²SCAN has since found a lower form at this site and charge.", "In r²SCAN this form's highest filled level lies over the conduction edge or within 0.3 eV of it, so in a larger cell the band may take its electrons.", "Its H is bonded as at charge +1, and metals nearby trap the two further electrons. Except in Ga-rich films with no In, such forms nearly always lie over their site's form at +1 in HSE06, even with the Fermi level at the conduction edge."], "nuclei": [{"nucleus": "²H of atom 174", "is": "a hydroxyl's H", "neighbours_(and_how_many_O_each_metal_has)": "nearest O at 1.001 and 1.53 Å; its O has In at 2.14 Å (5 O), In at 2.20 Å (6 O)", "C_Q_MHz": {"r²SCAN": 0.183, "LAK": 0.179, "HSE06": 0.184}, "η": {"r²SCAN": 0.19, "LAK": 0.21, "HSE06": 0.19}}, {"nucleus": "¹⁷O of atom 136", "is": "a hydroxyl's O", "neighbours_(and_how_many_O_each_metal_has)": "In at 2.14 Å (5 O), In at 2.20 Å (6 O); H at 1.001 Å", "from_the_defect_Å": 1.0, "in_the_perfect_film": "Ga at 1.90 Å (4 O), In at 2.26 Å (5 O), In at 2.28 Å (6 O), In at 2.32 Å (6 O)", "moved_from_there_Å": 1.14, "in_the_perfect_film_in_r²SCAN": {"C_Q_MHz": 4.57, "η": 0.51}, "C_Q_MHz": {"r²SCAN": 5.1, "LAK": 5.06, "HSE06": 5.36}, "η": {"r²SCAN": 0.27, "LAK": 0.42, "HSE06": 0.21}}, {"nucleus": "⁷¹Ga of atom 45", "is": "a metal with a share of the trapped electrons", "neighbours": "O at 1.92, 1.95 and 2.04 Å; nearest metal In at 2.70 Å", "from_the_defect_Å": 4.02, "in_the_perfect_film": "O at 1.87, 1.90, 1.91 and 1.93 Å; nearest metal Ga at 2.93 Å", "moved_from_there_Å": 0.29, "s_electrons_gained_in_r²SCAN": 0.17, "in_the_perfect_film_in_r²SCAN": {"C_Q_MHz": 12.0, "η": 0.19}, "C_Q_MHz": {"r²SCAN": -19.3, "LAK": -20.9, "HSE06": -20.7}, "η": {"r²SCAN": 0.75, "LAK": 0.72, "HSE06": 0.73}}, {"nucleus": "¹¹⁵In of atom 14", "is": "a metal with a share of the trapped electrons", "neighbours": "O at 2.09, 2.10, 2.22 and 2.22 Å; nearest metal Ga at 2.70 Å", "from_the_defect_Å": 3.15, "in_the_perfect_film": "O at 2.03, 2.05, 2.12, 2.13 and 2.26 Å; nearest metal In at 3.14 Å", "moved_from_there_Å": 0.34, "s_electrons_gained_in_r²SCAN": 0.07, "in_the_perfect_film_in_r²SCAN": {"C_Q_MHz": 209, "η": 0.73}, "C_Q_MHz": {"r²SCAN": 242, "LAK": 247, "HSE06": 259}, "η": {"r²SCAN": 0.38, "LAK": 0.43, "HSE06": 0.41}}], "other_atoms_within_4_Å": {"columns": "the atom (and its neighbours), its distance from the defect in Å, C_Q in MHz in the perfect film in r²SCAN, the same here in r²SCAN, LAK and HSE06, and η here in r²SCAN", "rows": ["O 140 (InGa2, was In2Ga2) 1.53 -3.24 -4.65 -4.41 -4.83 0.56", "Ga 46 (4 O, was 5 O) 2.29 16.3 16.6 16.8 17.4 0.79", "In 0 (5 O, was 6 O) 2.30 -322 -213 -212 -223 0.27", "O 122 (In3Ga) 2.51 2.41 -2.20 -2.11 -2.25 0.83", "In 35 (6 O) 2.56 318 -215 -214 -225 0.95", "O 132 (In2Ga) 2.82 5.21 5.75 5.33 6.03 0.54", "O 168 (In3) 2.84 5.51 5.58 5.06 5.92 0.14", "In 12 (6 O) 2.86 234 215 212 226 0.39", "Ga 41 (4 O) 2.88 16.2 15.4 15.4 16.1 0.32", "O 172 (In3Ga) 3.08 2.62 2.79 2.74 2.84 0.72", "O 106 (InGaZn) 3.15 5.19 5.74 5.36 5.93 0.45", "O 157 (In2Ga) 3.46 4.52 4.83 4.49 5.06 0.32", "O 169 (In2Zn) 3.47 4.49 4.13 3.77 4.38 0.32", "In 29 (5 O) 3.59 156 158 155 164 0.43", "O 89 (In2Ga, was In2Ga2) 3.62 1.86 2.58 2.49 2.69 0.30", "O 148 (In4) 3.83 -1.68 -2.18 -2.00 -2.21 0.48", "O 144 (In3) 3.84 2.15 1.93 1.80 2.10 0.54", "In 33 (6 O) 3.96 217 215 213 225 0.67"]}, "run_times": ["r²SCAN ground state, with core levels and field gradients, in VASP, 2 runs (174 to 175 atoms): 479 to 548 s each on 16 vCPUs (AMD EPYC).", "LAK ground state, with core levels and field gradients, in VASP (175 atoms): 621 s on 16 vCPUs (AMD EPYC).", "HSE06 ground state, with core levels and field gradients, in VASP (175 atoms): 2,311 s on 16 vCPUs (Intel Xeon)."]}